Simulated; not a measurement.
{"formula": "Zr2TeS3", "space_group": "C2/m", "property": "one free layer's structure and bands, and the energy to peel it off the crystal", "method": {"name": "r²SCAN+rVV10, with HSE06 for the gap that is marked so", "program": "dft", "known_error": "In our tests its exfoliation energies lay within the wide scatter of measurements for three crystals and 35% under the one measurement for a fourth, the gaps of 11 monolayers were on average a fifth narrower than tunnelling spectra give on a substrate (which itself narrows them), and the ionisation energies of three dichalcogenides were within 0.15 eV of the usual values on a substrate, so that with the narrow gaps their affinities came out 0.4 to 0.6 eV too large, while wide-gap BN's ionisation energy was 1.5 eV too small. Those tests were all without HSE06."}, "notes": ["X lies along the layer's a, and Y along its b.", "The layer's other figures leave out spin–orbit coupling.", "The shortest contact between the crystal's layers is Te–S.", "The layer was relaxed with about 14 Å of vacuum between its images, keeping its symmetry, and wasn't tested for distortions or unstable vibrations. Its cell is converged to about 0.3% by its stress, with any steps made between relaxations in fixed cells.", "The space group and the ground state are the bulk crystal's, as are the sizes of the errors in the later notes, though their warnings about the method hold for the layer too."], "caution": "Some of these results are doubtful; see the notes after them.", "values": {"exfoliation_energy_meV_per_Å2": 16.1, "exfoliation_energy_meV_per_atom": 65, "layer_band_gap_eV": 0.25, "layer_gap_is_direct": false, "layer_least_direct_gap_eV": 0.35, "layer_valence_top_at": "Γ", "layer_conduction_bottom_at": "a point 0.9 of the way from Γ to X", "layer_band_gap_hse06_eV": 0.56, "layer_band_gap_with_spin_orbit_eV": 0.21, "layer_ionisation_energy_eV": 5.34, "layer_electron_affinity_eV": 5.09, "layer_magnetic_order": "none", "layer_thickness_between_outermost_nuclei_Å": 3.96, "layer_strain_when_freed_percent": 0.0, "layer_spacing_in_the_crystal_Å": 6.29, "shortest_contact_between_layers_Å": 3.7}, "structure": {"free_layer": {"layer_group_in_its_standard_setting": "p2_1/m11", "cell": {"a": 3.753, "b": 12.967, "gamma": 90.0}, "columns": ["element", "x", "y", "height_Å"], "atoms": [["Zr", 0.75, 0.1214, -0.048], ["Zr", 0.25, 0.3771, -0.038], ["Zr", 0.75, 0.6229, 0.038], ["Zr", 0.25, 0.8786, 0.048], ["Te", 0.75, 0.291, -1.98], ["Te", 0.25, 0.709, 1.98], ["S", 0.25, 0.0372, -1.44], ["S", 0.25, 0.549, -1.363], ["S", 0.75, 0.7907, -1.298], ["S", 0.25, 0.2093, 1.298], ["S", 0.75, 0.451, 1.363], ["S", 0.75, 0.9628, 1.44]], "relaxed_in": "r²SCAN+rVV10"}, "bulk_crystal": {"cell": {"a": 14.169, "b": 3.753, "c": 12.967, "beta": 117.4}, "sites": [["Zr", "4i", 0.2526, 0, 0.1232], ["Zr", "4i", 0.2458, 0, 0.6203], ["Te", "4i", 0.1009, 0, 0.2159], ["S", "4i", 0.139, 0, 0.7347], ["S", "4i", 0.3622, 0, 0.5125], ["S", "4i", 0.3618, 0, 0.014]], "relaxed_in": "r²SCAN+rVV10", "starting_structure": "a calculated one from the Alexandria database"}}, "ground_state": {"method": "r²SCAN+rVV10", "program": "dft", "energy_above_hull_meV_per_atom": 12, "magnetic_order": "none"}, "notes_on_the_results": {"notes": ["Where the edges lie is less sure than the gap, since other valleys may come close.", "In HSE06, by the DFT code, at the same positions and without spin–orbit coupling, the layer's gap is 0.56 eV, indirect by 0.11 eV. The crystal's gap in HSE06 is 0.45 eV.", "In the DFT code's r²SCAN+rVV10, the layer's gap is 0.21 eV with spin–orbit coupling and 0.25 eV without. The gaps alone don't show whether it has inverted the bands.", "The remaining notes are on the crystal's structure and ground state.", "In r²SCAN+rVV10, a gap as narrow as this crystal's is often half the real one, or less."]}, "run_times": {"this_property": ["r²SCAN+rVV10 single point, 11 runs (12 atoms): from 9 s to 13 s (both of those: 144 k-points) on 16 vCPUs (AMD EPYC), summing to 1.9 min.", "r²SCAN+rVV10 single point, 3 runs (12 atoms, cell with vacuum): from 27 s (20 k-points) to 32 s (24 k-points) on 4 vCPUs (AMD EPYC), summing to 89 s.", "r²SCAN+rVV10 relaxation in a fixed cell, 3 runs (12 atoms, 24 k-points, cell with vacuum): from 10 s to 17 s (both of those: 6 steps) on 16 vCPUs (AMD EPYC), summing to 41 s.", "r²SCAN+rVV10 single point with band energies, 6 runs (12 atoms, 24 k-points, cell with vacuum): from 11 s (bands at 18 k-points) to 20 s (bands at 66 k-points) on 16 vCPUs (AMD EPYC), summing to 98 s.", "HSE06 single point with band energies, 2 runs (12 atoms, 10 k-points, cell with vacuum): 23 s (bands at 3 k-points) and 27 s (bands at 5 k-points) on 32 vCPUs (AMD EPYC).", "HSE06 single point with band energies, 2 runs (12 atoms, 54 k-points): 33 s (bands at 5 k-points) and 34 s (bands at 2 k-points) on 16 vCPUs (AMD EPYC).", "r²SCAN+rVV10+SOC single point with band energies, 2 runs (12 atoms, 20 k-points, cell with vacuum): 38 s (with a search for the band edges over many further k-points) and 49 s (bands at 15 k-points) on 16 vCPUs (AMD EPYC).", "Together these used 2.4 vCPU-hours."]}}